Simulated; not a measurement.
{"formula": "La2Ru2Zn3", "space_group": "C2/m", "property": "Mössbauer parameters", "of": {"nucleus": "99Ru"}, "method": {"name": "r²SCAN", "program": "dft", "known_error": "In our tests its isomer shifts missed 11 measured ones by 0.06 mm/s on average, of a range of 1.9."}, "notes": ["The parameters are for atoms at rest. Velocities are for the γ ray of 89.4 keV. The coupling is eQVzz, for the excited level's tabulated quadrupole moment Q of +231 mb (Stone, IAEA, INDC(NDS)-0833, 2021).", "The isomer shift is against Ru metal, from the density at the nucleus by a straight line that is fitted to the measured shifts of 11 sites. Four of those are complex ions, which we calculated in salts of our own choice. We haven't compared this nucleus's calculated couplings with measured ones.", "Where the asymmetry is near 1, the signs and Vzz's axis say little."], "values": {"sites": {"Ru": {"isomer_shift_mm_per_s": -0.21, "quadrupole_coupling_mm_per_s": 1.14, "Vzz_1e21_V_per_m2": 14.7, "asymmetry": 0.9, "Vzz_axis": "towards a neighbouring La"}}}, "structure": {"cell": {"a": 9.889, "b": 4.046, "c": 7.662, "beta": 113.38}, "sites": [["La", "4i", 0.3649, 0, 0.2387], ["Ru", "4i", 0.3806, 0, 0.8], ["Zn", "2a", 0, 0, 0], ["Zn", "4i", 0.1558, 0, 0.4478]], "relaxed_in": "r²SCAN", "starting_structure": "a calculated one from the Open Quantum Materials Database"}, "ground_state": {"method": "r²SCAN", "program": "dft", "energy_above_hull_meV_per_atom": 39, "magnetic_order": "none"}, "notes_on_the_results": {"notes": ["By Löwdin's projections, Ru's d orbitals hold 7.75 electrons, and dxy + dx²−y² − (dxz + dyz)/2 − dz² is 0.00, with z along the axis of Vzz. These counts move charge from anions to cations, so they compare only between sites with like neighbours, and to about 0.03 electron. A positive imbalance makes Vzz more positive, but uneven p orbitals, which aren't counted, often outweigh it."]}, "run_times": {"this_property": ["r²SCAN single point with electric field gradients, 2 runs (7 atoms): 16 s (1,470 k-points) and 37 s (3,159 k-points) on 16 vCPUs (AMD EPYC).", "r²SCAN single point (7 atoms, 735 k-points): 8 s on 16 vCPUs (AMD EPYC).", "Together these used 16 vCPU-minutes."]}}